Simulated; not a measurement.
{"formula": "BaPd2P2", "space_group": "P4/mmm", "property": "surface energy and work function", "of": {"face": "(1 0 1)", "termination": "half a plane of Pd, with P at 1.00 Å beneath it as cut"}, "method": {"name": "r²SCAN on a slab", "program": "dft", "known_error": "In our r²SCAN tests, work functions were 0.2 eV too low on average and up to 0.7 (37 faces of 16 crystals), and five elements' mean surface energies within 21% of measurement; compounds' are untested."}, "notes": ["The surface stress is rough: in our test on one face of a metal, it went from 0.8 to 1.9 N/m with the mesh and the thickness.", "The cut leaves half of one plane on each side, and a face that ends in a whole plane can have very different values.", "The cut breaks 13.1 Ba–P (3.46 Å), 6.5 Pd–P (2.44 Å) and 6.5 Pd–Pd (3.02 Å) bonds per nm², for the two new faces together.", "The slab is bare and stoichiometric. A learned potential (PET-OMat) chose its cut and starting positions, from which r²SCAN relaxed it. A reconstruction may have been missed, and no other thickness was tried."], "caution": "The crystal's structure or ground state is in some doubt; see the notes after the results.", "values": {"surface_energy_J_per_m2": 0.86, "work_function_eV": 3.61, "tensile_surface_stress_averaged_over_directions_N_per_m": 0.9, "outer_atoms_move_out_from_slab_middle_A": {"Pd": -0.17}}, "structure": {"cell": {"a": 4.277, "c": 5.727}, "sites": [["Ba", "1a", 0, 0, 0], ["Pd", "2e", 0, 0.5, 0.5], ["P", "2h", 0.5, 0.5, 0.2931]], "relaxed_in": "r²SCAN", "starting_structure": "a calculated one from the Materials Project", "slab": {"atoms": 50, "thickness_A": 17.1, "surface_cell": {"a": 4.28, "b": 14.3, "gamma": 90.0}}}, "ground_state": {"method": "r²SCAN", "program": "dft", "energy_above_hull_meV_per_atom": 0, "magnetic_order": "none"}, "notes_on_the_results": {"notes": ["Another cut of this face gives 0.86 J/m², as the mean of its two sides.", "The remaining notes are on the crystal's structure and ground state.", "Learned potentials relaxed some other structures of this formula and put them higher, and DFT didn't calculate them, so one may still be lower."]}, "run_times": {"this_property": ["The learned potential PET-OMat, first guess at the structure, which DFT may not use (5 atoms): 11 s on 4 vCPUs (Intel Xeon).", "The learned potential PET-OMat, screening and relaxations of candidate slabs, 3 runs (at most 112 atoms): from 36 s (1 face) to 3.9 min (12 faces) on 16 vCPUs (AMD EPYC), summing to 5.1 min.", "r²SCAN relaxation in a fixed cell, 5 runs (cell with vacuum): from 25 s (30 atoms, 36 k-points, 4 steps) to 98 s (25 atoms, 54 k-points, 6 steps) on 16 vCPUs (AMD EPYC), summing to 4.7 min.", "r²SCAN single point, 8 runs: from 14 s (10 atoms, 972 k-points) to 93 s (50 atoms, 52 k-points, cell with vacuum) on 16 vCPUs (AMD EPYC), summing to 5.5 min.", "r²SCAN single point, 2 runs (5 atoms): 44 s (2,080 k-points) and 46 s (1,976 k-points) on 4 vCPUs.", "Together these used 4.2 vCPU-hours.", "These runs were for 5 cuts of its faces together."]}}